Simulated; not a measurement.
{"formula": "Sn4TeSe4", "space_group": "I4/m", "property": "Mössbauer parameters", "of": {"nucleus": "119Sn"}, "method": {"name": "r²SCAN+rVV10", "program": "dft", "known_error": "In our tests its isomer shifts missed 27 measured ones by 0.12 mm/s on average, and its splittings were typically a quarter off, and too large for tin(II)."}, "notes": ["The parameters are for atoms at rest. Velocities are for the γ ray of 23.87 keV. The splitting has the sign of eQVzz, for the excited level's tabulated quadrupole moment Q of −132 mb (Stone, IAEA, INDC(NDS)-0833, 2021).", "The isomer shift is against CaSnO₃ or SnO₂, from the density at the nucleus by a straight line that is fitted to the measured shifts of 27 sites. How well it ranks similar crystals hasn't been tested.", "Spin–orbit coupling is left out, which can move the gradients at and beside Sn and Te. In our tests it moved some heavy elements' by next to nothing, and Bi's in Bi₂Se₃ by over half."], "structure": {"cell": {"a": 9.368, "c": 5.8}, "sites": [["Sn", "8h", 0.0964, 0.3041, 0], ["Te", "2a", 0, 0, 0], ["Se", "8h", 0.1893, 0.6035, 0]], "relaxed_in": "r²SCAN+rVV10", "starting_structure": "a calculated one from the Alexandria database"}, "values": {"sites": {"Sn": {"isomer_shift_mm_per_s": 3.08, "quadrupole_splitting_mm_per_s": -0.35, "Vzz_1e21_V_per_m2": 3.99, "asymmetry": 0.64, "Vzz_axis": "along c (towards a neighbouring Se)"}}}, "ground_state": {"method": "r²SCAN+rVV10", "program": "dft", "energy_above_hull_meV_per_atom": 61, "magnetic_order": "none"}, "notes_on_the_results": {"notes": ["By Löwdin's projections, Sn's valence shell holds 1.73 s and 1.90 p electrons, of which the p orbital along the axis of Vzz holds 0.61 electrons, and the two across it 0.64 each on average. These counts move charge from anions to cations, so they compare only between sites with like neighbours, and to about 0.03 electron. In our tests an imbalance of under 0.2 electron followed the gradient poorly. In a few test crystals an s electron was worth about +3.6 mm/s of shift, and a p electron −0.4."]}, "run_times": {"this_property": ["r²SCAN+rVV10 single point with electric field gradients, 2 runs (9 atoms): 16 s (768 k-points) and 27 s (2,048 k-points) on 16 vCPUs (AMD EPYC).", "r²SCAN+rVV10 single point (9 atoms, 360 k-points): 11 s on 16 vCPUs (AMD EPYC).", "Together these used 14 vCPU-minutes."]}}